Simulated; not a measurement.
{"formula": "BaNiHfS3", "space_group": "P2_1/m", "property": "Bader charges", "method": {"name": "r²SCAN, with Bader's analysis of the density", "program": "our DFT code", "known_error": "In our tests on over 100 crystals, our DFT code's and VASP's mean charges of an element differed by 0.01 e in the median, and by about 0.3 e at most, in perchlorates, where our DFT code's match a calculation with all the electrons."}, "notes": ["Sites are numbered by element in the order of the structure's list, and are given only where an element's atoms differ by 0.05 e or more.", "A Bader charge is not an oxidation state: in a salt it's usually smaller, and in an alloy it also counts how the atoms share the space.", "Our own script averages the atoms' charges, and gives any maximum of the density on a bond between two like atoms of a non-metal or metalloid to those atoms.", "Electrons between the atoms, as in an electride, count as an atom's unless the density has a maximum there.", "The values leave out spin–orbit coupling."], "caution": "The crystal's structure or ground state is in some doubt; see the notes after the results.", "values": {"mean_charges_e": {"Ba": 1.42, "Ni": 0.23, "Hf": 2.08, "S": -1.25}, "charges_of_unlike_sites_e": {"S1": -1.27, "S2": -1.33, "S3": -1.14}, "mean_basin_volumes_Å3": {"Ba": 25.9, "Ni": 12.3, "Hf": 12.7, "S": 25.8}}, "structure": {"cell": {"a": 8.2, "b": 3.778, "c": 8.794, "beta": 109.51}, "sites": [["Ba", "2e", 0.2146, 0.25, 0.2555], ["Ni", "2e", 0.0933, 0.25, 0.6073], ["Hf", "2e", 0.6933, 0.25, 0.1707], ["S", "2e", 0.1115, 0.25, 0.8662], ["S", "2e", 0.5369, 0.25, 0.8498], ["S", "2e", 0.791, 0.25, 0.4656]], "relaxed_in": "r²SCAN", "starting_structure": "a calculated one from the Alexandria database"}, "ground_state": {"method": "r²SCAN", "program": "our DFT code", "energy_above_hull_meV_per_atom": 81, "magnetic_order": "ferromagnetic", "kind_of_order_is_decided_in_this_method": false}, "notes_on_the_results": {"notes": ["The remaining notes are on the crystal's structure and ground state.", "The magnetic order is undecided, since a rougher run with opposed spins, which are slight within the atomic spheres, ended near or below parallel spins and wasn't followed up. DFT often gives a metal weak moments that the real one lacks, so this one's may not be real."]}, "run_times": {"this_property": ["Our DFT code, r²SCAN single point with Bader charges (12 atoms, 350 k-points, spin-polarised): 1.8 min on 16 vCPUs (Intel Xeon)."]}}